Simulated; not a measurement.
{"material": "amorphous Ga₀.₉Hf₀.₁O₁.₅₅ on 4H-SiC", "family": "amorphous insulators on GaN and silicon carbide", "design": {"channel": "4H-SiC", "host": "Ga", "guest": "Hf", "share": 0.1, "nitrogen": 0}, "what": "one cell of amorphous Ga₀.₉Hf₀.₁O₁.₅₅", "formula": "Ga42Hf5O73", "method": "Quenched from the melt with the learned potential PET-MAD, which also gave the vibrations, and relaxed with its cell in r²SCAN (our DFT code). The gap with vibrations is from one snapshot, so its difference from the gap at rest is noisy. A gap is at Γ. It passes over one filled level for every 20 anions, and up to as many empty ones that are spread over fewer than ten atoms. The optical permittivity is from r²SCAN in VASP.", "check_against_measurements": {"summary": "Barriers for holes were compared with 18 photoemission values from three groups, mostly of simple oxides on GaN. A change of insulator within one group's values was 0.63 eV off, against 1.03 eV for predicting no change, but among the metal oxides alone it was hardly better than predicting no change. Barriers for electrons failed the same check (1.6 eV off, no better than no change), and oxynitrides, the interface's own dipole and the other properties are unchecked.", "properties": {"barrier for holes": {"bar": "missed, with an error in a change of 0.63 eV, where 0.5 was allowed and predicting no change gives 1.03", "least_change_taken_as_resolved": "0.65 eV"}}, "failed": {"barrier for electrons": "an error in a change of 1.63 eV, against a bar of 0.50 and 1.60 for predicting no change"}}, "known_limit": "Against 12 measured cases on GaN and SiC, ten of this method's conduction edges were within about 0.8 eV, as often high as low. MgO's was about 3 eV too low, and that of an oxide of Al and Ti 1.5 eV too high. So a change in the barrier for electrons between insulators was no better than predicting none.", "caveats": ["By our own rule, a cell is partly crystallised if its cations' strongest Bragg peak is over half a perfect crystal's. Glassy ones have 0.15 to 0.4 of it, and some lie between.", "The hybrid's gaps of these glasses can miss those of real films by about 2 eV either way. Silica's is 9.9 eV against a measured 8.9 (Afanas'ev and Stesmans, 2000), and MgO's barriers on GaN are 2.3 eV for holes and 0.1 for electrons, against a measured 1.2 and 2.8 (Supardan and colleagues, 2019)."], "quench_ps": 14.7, "partly_crystallised": false, "density_g_cm3": 5.607, "optical_permittivity_zz": 3.497, "gap_ev": {"r2scan": 3.005, "hse06": 4.165, "dielectric_dependent_pbe0": 5.268, "dielectric_dependent_pbe0_with_vibrations": 4.856}, "cations": {"Ga": {"anions_around": 4.5, "median_bond_angstrom": 1.884}, "Hf": {"anions_around": 6.6, "median_bond_angstrom": 2.121}}, "largest_force_left_ev_angstrom": 0.031, "structure_from_learned_potential": {"lattice_angstrom": [[11.413, 0.0, 0.0], [0.0, 11.413, 0.0], [0.0, 0.0, 11.413]], "sites_fractional": [["O", 0.4492, 0.2496, 0.0755], ["O", 0.317, 0.0185, 0.5526], ["O", 0.7281, 0.8494, 0.6437], ["O", 0.4135, 0.3496, 0.8805], ["O", 0.4217, 0.8572, 0.7499], ["Ga", 0.7114, 0.2944, 0.7854], ["Ga", 0.5711, 0.8601, 0.6868], ["O", 0.9513, 0.3816, 0.311], ["O", 0.4721, 0.7116, 0.318], ["O", 0.7226, 0.7348, 0.4281], ["O", 0.744, 0.5778, 0.254], ["O", 0.5142, 0.77, 0.5592], ["Ga", 0.3882, 0.0064, 0.4089], ["O", 0.8457, 0.3417, 0.8556], ["Ga", 0.1278, 0.0682, 0.0859], ["O", 0.1852, 0.7845, 0.177], ["Ga", 0.5469, 0.3602, 0.9901], ["O", 0.7335, 0.3787, 0.376], ["O", 0.3526, 0.5701, 0.4933], ["Ga", 0.7158, 0.4846, 0.1253], ["Ga", 0.4205, 0.1149, 0.1747], ["Hf", 0.8025, 0.7546, 0.2645], ["Ga", 0.6417, 0.0464, 0.3271], ["Ga", 0.9832, 0.2558, 0.9171], ["Ga", 0.948, 0.8712, 0.5145], ["O", 0.2769, 0.8122, 0.9192], ["O", 0.6932, 0.3289, 0.0968], ["O", 0.3657, 0.6277, 0.1343], ["Ga", 0.4534, 0.5571, 0.3647], ["O", 0.9282, 0.985, 0.6291], ["Hf", 0.3075, 0.2235, 0.962], ["O", 0.7791, 0.1403, 0.7172], ["O", 0.4114, 0.4234, 0.2875], ["Ga", 0.5153, 0.6649, 0.0632], ["O", 0.8854, 0.8889, 0.3651], ["Ga", 0.3597, 0.2942, 0.3866], ["Hf", 0.3431, 0.0172, 0.7423], ["O", 0.0851, 0.6292, 0.0497], ["O", 0.5706, 0.5281, 0.4722], ["O", 0.7375, 0.9798, 0.042], ["Ga", 0.5744, 0.8037, 0.4087], ["Ga", 0.5547, 0.2035, 0.5656], ["Ga", 0.5621, 0.0821, 0.8405], ["Ga", 0.6162, 0.896, 0.1142], ["O", 0.0822, 0.9388, 0.991], ["Ga", 0.0905, 0.655, 0.2142], ["O", 0.0318, 0.4159, 0.9333], ["O", 0.9207, 0.1417, 0.4324], ["O", 0.6649, 0.1567, 0.4514], ["O", 0.2723, 0.1824, 0.7832], ["Ga", 0.6379, 0.5872, 0.8253], ["O", 0.4266, 0.2889, 0.5281], ["Ga", 0.9755, 0.0233, 0.3358], ["Ga", 0.0391, 0.6798, 0.7142], ["Ga", 0.0539, 0.9214, 0.8251], ["O", 0.4183, 0.1514, 0.3316], ["O", 0.9671, 0.534, 0.7336], ["O", 0.825, 0.5409, 0.5117], ["O", 0.2828, 0.098, 0.0979], ["O", 0.4129, 0.0698, 0.9005], ["Ga", 0.2183, 0.5414, 0.5733], ["Ga", 0.768, 0.6962, 0.5813], ["O", 0.0055, 0.032, 0.1817], ["Ga", 0.7914, 0.9725, 0.7418], ["O", 0.4176, 0.588, 0.7262], ["O", 0.7695, 0.1331, 0.2506], ["O", 0.8896, 0.1502, 0.0094], ["O", 0.637, 0.2035, 0.9106], ["O", 0.2642, 0.5683, 0.8821], ["O", 0.5426, 0.9628, 0.4334], ["Ga", 0.4933, 0.6124, 0.589], ["O", 0.1244, 0.1924, 0.9804], ["O", 0.6552, 0.6062, 0.6651], ["O", 0.25, 0.3909, 0.0569], ["Ga", 0.1034, 0.4017, 0.3507], ["Ga", 0.8922, 0.4939, 0.8842], ["O", 0.0822, 0.9462, 0.4463], ["O", 0.2081, 0.2871, 0.3456], ["Ga", 0.6906, 0.432, 0.5238], ["O", 0.571, 0.059, 0.1662], ["O", 0.3486, 0.9365, 0.2747], ["O", 0.6415, 0.9465, 0.8164], ["O", 0.6722, 0.8852, 0.2699], ["O", 0.5067, 0.093, 0.6821], ["Ga", 0.3678, 0.7128, 0.8359], ["Ga", 0.1566, 0.0251, 0.5611], ["O", 0.5237, 0.6784, 0.8995], ["Ga", 0.95, 0.4652, 0.5901], ["Ga", 0.1708, 0.2624, 0.6923], ["Ga", 0.9042, 0.9632, 0.0308], ["Ga", 0.8559, 0.5044, 0.345], ["O", 0.9318, 0.7352, 0.5961], ["O", 0.6333, 0.4306, 0.8614], ["O", 0.1759, 0.5259, 0.2655], ["Ga", 0.1562, 0.5008, 0.9799], ["Ga", 0.8159, 0.6988, 0.0062], ["O", 0.8448, 0.5387, 0.0416], ["O", 0.6409, 0.3273, 0.6389], ["Ga", 0.3443, 0.4606, 0.792], ["O", 0.9001, 0.9553, 0.8612], ["O", 0.0861, 0.4743, 0.502], ["O", 0.7925, 0.6438, 0.8562], ["O", 0.0427, 0.7623, 0.8494], ["O", 0.9531, 0.6517, 0.2994], ["Ga", 0.801, 0.2359, 0.3757], ["Hf", 0.7302, 0.1595, 0.078], ["O", 0.0245, 0.226, 0.7599], ["O", 0.1127, 0.1789, 0.5663], ["O", 0.4732, 0.8242, 0.0942], ["Ga", 0.1503, 0.7762, 0.0056], ["O", 0.179, 0.675, 0.6451], ["O", 0.1651, 0.9694, 0.7193], ["Ga", 0.353, 0.7895, 0.2071], ["Ga", 0.3091, 0.4805, 0.1753], ["Hf", 0.9275, 0.1699, 0.6187], ["O", 0.2344, 0.4109, 0.6814], ["O", 0.5623, 0.508, 0.0771], ["O", 0.8965, 0.806, 0.0992], ["O", 0.6809, 0.7321, 0.0963], ["O", 0.873, 0.328, 0.5761]]}, "structure_after_r2scan": {"lattice_angstrom": [[11.61, -0.267, 0.283], [-0.267, 11.176, 0.152], [0.283, 0.152, 11.402]], "sites_fractional": [["O", 0.4497, 0.2449, 0.0718], ["O", 0.3186, 0.9999, 0.5591], ["O", 0.7293, 0.866, 0.6251], ["O", 0.4168, 0.3546, 0.88], ["O", 0.4285, 0.8476, 0.7402], ["Ga", 0.7193, 0.288, 0.7821], ["Ga", 0.57, 0.8896, 0.6624], ["O", 0.9522, 0.3786, 0.3242], ["O", 0.4814, 0.7121, 0.3083], ["O", 0.7225, 0.727, 0.4248], ["O", 0.7623, 0.579, 0.2428], ["O", 0.5237, 0.772, 0.5524], ["Ga", 0.3909, 0.9988, 0.4132], ["O", 0.8488, 0.3246, 0.8628], ["Ga", 0.1302, 0.0625, 0.0848], ["O", 0.1912, 0.7943, 0.1619], ["Ga", 0.551, 0.3614, 0.9876], ["O", 0.7357, 0.3821, 0.3851], ["O", 0.35, 0.574, 0.4919], ["Ga", 0.7123, 0.4958, 0.1182], ["Ga", 0.4184, 0.1051, 0.1781], ["Hf", 0.8149, 0.7596, 0.2668], ["Ga", 0.6465, 0.0536, 0.3254], ["Ga", 0.9932, 0.2487, 0.92], ["Ga", 0.9474, 0.8765, 0.521], ["O", 0.2715, 0.829, 0.8921], ["O", 0.6956, 0.3358, 0.0914], ["O", 0.3643, 0.6295, 0.1353], ["Ga", 0.453, 0.5574, 0.3635], ["O", 0.9396, 0.9802, 0.6457], ["Hf", 0.3148, 0.2159, 0.9592], ["O", 0.7845, 0.1333, 0.7185], ["O", 0.4084, 0.4227, 0.2888], ["Ga", 0.5142, 0.666, 0.06], ["O", 0.8886, 0.8914, 0.3729], ["Ga", 0.3575, 0.29, 0.3945], ["Hf", 0.3284, 0.9856, 0.762], ["O", 0.0869, 0.6311, 0.0514], ["O", 0.5622, 0.5205, 0.4704], ["O", 0.7342, 0.9852, 0.0406], ["Ga", 0.5815, 0.8025, 0.3986], ["Ga", 0.5555, 0.1964, 0.566], ["Ga", 0.5597, 0.0696, 0.8425], ["Ga", 0.6171, 0.8944, 0.1179], ["O", 0.0763, 0.9424, 0.9834], ["Ga", 0.0967, 0.6597, 0.213], ["O", 0.0313, 0.412, 0.9449], ["O", 0.9222, 0.1433, 0.4386], ["O", 0.6693, 0.1559, 0.453], ["O", 0.2808, 0.1695, 0.7818], ["Ga", 0.6378, 0.5954, 0.8218], ["O", 0.4268, 0.275, 0.5322], ["Ga", 0.9832, 0.0305, 0.3407], ["Ga", 0.0315, 0.683, 0.7163], ["Ga", 0.0332, 0.9239, 0.8179], ["O", 0.4087, 0.1494, 0.333], ["O", 0.952, 0.5354, 0.7409], ["O", 0.8272, 0.5435, 0.5129], ["O", 0.2824, 0.091, 0.1018], ["O", 0.4104, 0.0601, 0.9019], ["Ga", 0.2179, 0.5432, 0.5806], ["Ga", 0.7629, 0.7037, 0.5814], ["O", 0.0075, 0.0335, 0.1856], ["Ga", 0.7855, 0.964, 0.749], ["O", 0.4082, 0.5908, 0.7185], ["O", 0.7753, 0.1462, 0.2484], ["O", 0.8951, 0.1464, 0.0162], ["O", 0.635, 0.1965, 0.909], ["O", 0.2625, 0.5723, 0.8849], ["O", 0.5423, 0.9624, 0.4282], ["Ga", 0.4929, 0.6133, 0.5846], ["O", 0.1337, 0.1925, 0.9791], ["O", 0.6515, 0.596, 0.6572], ["O", 0.2491, 0.39, 0.0626], ["Ga", 0.1024, 0.4016, 0.3633], ["Ga", 0.8975, 0.4774, 0.8904], ["O", 0.0841, 0.952, 0.4468], ["O", 0.2081, 0.2917, 0.356], ["Ga", 0.6837, 0.4408, 0.53], ["O", 0.5741, 0.0657, 0.1719], ["O", 0.3572, 0.9344, 0.2742], ["O", 0.6355, 0.9343, 0.8168], ["O", 0.6813, 0.8882, 0.2683], ["O", 0.5178, 0.0657, 0.6764], ["Ga", 0.3696, 0.7115, 0.8332], ["Ga", 0.1642, 0.0217, 0.5617], ["O", 0.5097, 0.6644, 0.8978], ["Ga", 0.9443, 0.4715, 0.5935], ["Ga", 0.1819, 0.2505, 0.6959], ["Ga", 0.8995, 0.9723, 0.0336], ["Ga", 0.8579, 0.5054, 0.3464], ["O", 0.9265, 0.7352, 0.602], ["O", 0.6474, 0.4338, 0.8601], ["O", 0.1731, 0.5282, 0.2671], ["Ga", 0.1564, 0.4984, 0.9913], ["Ga", 0.8024, 0.7221, 0.986], ["O", 0.8321, 0.5573, 0.0124], ["O", 0.6402, 0.3201, 0.6428], ["Ga", 0.3406, 0.461, 0.7966], ["O", 0.8862, 0.9464, 0.8692], ["O", 0.0861, 0.4756, 0.5115], ["O", 0.7638, 0.6994, 0.8374], ["O", 0.0339, 0.7607, 0.8536], ["O", 0.96, 0.6583, 0.3018], ["Ga", 0.8094, 0.2417, 0.3796], ["Hf", 0.7296, 0.1653, 0.0771], ["O", 0.0322, 0.2173, 0.7645], ["O", 0.1219, 0.1765, 0.568], ["O", 0.4737, 0.8327, 0.0837], ["Ga", 0.145, 0.7844, 0.9913], ["O", 0.1712, 0.6772, 0.6463], ["O", 0.1572, 0.9631, 0.7199], ["Ga", 0.3532, 0.7922, 0.197], ["Ga", 0.3065, 0.4759, 0.1813], ["Hf", 0.9368, 0.1694, 0.623], ["O", 0.2335, 0.4091, 0.6899], ["O", 0.5607, 0.5071, 0.0784], ["O", 0.8855, 0.812, 0.0961], ["O", 0.6704, 0.7317, 0.0899], ["O", 0.8751, 0.3257, 0.5917]]}, "run_times": ["r²SCAN and HSE06 on the channel's crystal in our DFT code (8 atoms): 8 s on 16 vCPUs (Intel Xeon).", "melt, quench and vibrations of the glass with PET-MAD, 6 runs (120 atoms): 2,593 to 2,874 s each on 4 vCPUs (AMD EPYC).", "r²SCAN relaxation of the glass in our DFT code, 6 runs (120 atoms): 208 to 909 s each on 16 vCPUs (AMD EPYC, Intel Xeon).", "levels of the glass in our DFT code, once with HSE06 and twice with dielectric-dependent PBE0, 6 runs (120 atoms): 415 to 1,217 s each on 16 vCPUs (AMD EPYC, Intel Xeon).", "melt and quench of the insulator on the channel with PET-MAD, 10 runs (292 atoms): 1,308 to 3,295 s each on 16 vCPUs (AMD EPYC).", "r²SCAN relaxation of the stack in our DFT code, 10 runs (388 atoms): 197 to 800 s each on 16 vCPUs (AMD EPYC, Intel Xeon)."]}